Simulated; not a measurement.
{"formula": "YHfCo2", "space_group": "P4/mmm", "property": "electric field gradients and quadrupole couplings", "method": {"name": "r²SCAN", "program": "dft", "known_error": "In our tests on 74 crystals, none a known magnet or with a U, 83 quadrupole couplings lay typically 10% from the measured ones, but small ones can be far off, and in four salts with nearly degenerate d orbitals Fe's Mössbauer splittings were mostly 1.6 to 3 times too large."}, "notes": ["The gradients are for atoms at rest. Vzz is the tensor's principal value of largest size. A coupling is the size of eQVzz/h, for the isotope's tabulated quadrupole moment Q (Stone, IAEA, INDC(NDS)-0833, 2021).", "Spin–orbit coupling is left out, which can move the gradients at and beside Hf. In our tests it moved some heavy elements' by next to nothing, and Bi's in Bi₂Se₃ by over half.", "The gradients are those of the magnetic state, whose order, uneven filling of the orbitals or slight distortion can give a site a gradient or an asymmetry that the structure's symmetry forbids. Where it makes a site's atoms differ, the largest is given. An NQR line leaves out the hyperfine field of that order, which would split it.", "The remaining notes are on the crystal's structure and ground state.", "r²SCAN puts the magnetic metals Cr, Fe and Co too low in energy beside many of their compounds, so one that has been made can seem unstable, most of all where that element is among its competing phases.", "r²SCAN can give a metal moments that are too large, or that the real one lacks, and can choose the wrong order."], "caution": "Some of these results are doubtful; see the notes after them.", "structure": {"cell": {"a": 3.246, "c": 6.622}, "sites": [["Y", "1a", 0, 0, 0], ["Hf", "1b", 0, 0, 0.5], ["Co", "2h", 0.5, 0.5, 0.2799]], "relaxed_in": "r²SCAN", "starting_structure": "a calculated one from the Alexandria database"}, "values": {"sites": {"Y": {"Vzz_1e21_V_per_m2": -4.86, "asymmetry": 0.0}, "Hf": {"Vzz_1e21_V_per_m2": 8.32, "asymmetry": 0.0, "isotope": "177Hf", "quadrupole_coupling_size_MHz": 678, "highest_NQR_line_MHz": 145}, "Co": {"Vzz_1e21_V_per_m2": -0.11, "asymmetry": 0.0, "Vzz_axis": "along c (towards a neighbouring Co)", "isotope": "59Co", "quadrupole_coupling_size_MHz": 1.08, "highest_NQR_line_MHz": 0.231}}}, "ground_state": {"method": "r²SCAN", "program": "dft", "energy_above_hull_meV_per_atom": 11, "magnetic_order": "ferromagnetic", "kind_of_order_is_decided_in_this_method": false}, "notes_on_the_results": {"notes": ["At Co, a coarser mesh of k-points changes the gradient by 7%.", "By Löwdin's projections, Co's d orbitals hold 7.83 electrons, and dxy + dx²−y² − (dxz + dyz)/2 − dz² is +0.01, with z along the axis of Vzz. These counts move charge from anions to cations, so they compare only between sites with like neighbours, and to about 0.03 electron. A positive imbalance makes Vzz more positive, but uneven p orbitals, which aren't counted, often outweigh it.", "At Y and Hf, a coarser mesh of k-points may change the gradient by up to a quarter, or by 0.04 × 10²¹ V/m² where it is small.", "The remaining notes are on the crystal's structure and ground state.", "The magnetic order is undecided, since the lowest states are too close to rank with confidence."]}, "run_times": {"this_property": ["r²SCAN single point with electric field gradients, 2 runs (4 atoms, spin-polarised): 45 s (5,776 k-points) and 76 s (13,824 k-points) on 16 vCPUs (AMD EPYC).", "r²SCAN single point (4 atoms, 3,072 k-points, spin-polarised): 53 s on 4 vCPUs (AMD EPYC).", "Together these used 36 vCPU-minutes."]}}